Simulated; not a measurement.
{"formula": "Ti5NiSb3", "space_group": "P6_3/mcm", "property": "dilute substitutional solute", "of": {"solute": "Al"}, "method": {"name": "r²SCAN supercell, relaxed in a fixed cell and corrected for its strain", "program": "dft", "known_error": "In pure non-magnetic metals, plain r²SCAN missed 22 measured heats of solution by 0.13 eV on average and up to 0.5, 32 changes of volume by 0.6 Å³ and up to 3.8, with transition metals' the worst, and 18 bindings with a vacancy by 0.07 eV and up to 0.2, and all three heats at saturation were 0.3 to 0.7 eV too high; no compound was checked; no magnet was checked in this functional."}, "notes": ["One atom of Al took the place of one of Ni or Sb or Ti in an antiferromagnetic supercell of 72 atoms that repeats every 9.8 Å, and the atoms were relaxed in the fixed cell. Each of six unlike sites was calculated.", "An element's sites are numbered in the order in which the structure lists them.", "The values leave out spin–orbit coupling."], "caution": "The crystal's structure or ground state is in some doubt; see the notes after the results.", "values": {"replaces": "Ni", "heat_of_solution_from_its_element_eV": -0.86, "chemical_potential_of_the_replaced_atom_for_that_heat_from_its_element_eV": -0.71, "heat_of_solution_at_saturation_eV": -0.01, "change_of_volume_Å3_per_solute_atom": 4.3}, "structure": {"cell": {"a": 8.149, "c": 5.427}, "sites": [["Ti", "4d", "1/3", "2/3", 0], ["Ti", "6g", 0.259, 0, 0.25], ["Ni", "2b", 0, 0, 0], ["Sb", "6g", 0.6139, 0, 0.25]], "relaxed_in": "r²SCAN", "starting_structure": "a calculated one from the Materials Cloud three-dimensional crystals database, as copied in the data set Massive Atomic Diversity"}, "ground_state": {"method": "r²SCAN", "program": "dft", "energy_above_hull_meV_per_atom": 4, "magnetic_order": "antiferromagnetic", "kind_of_order_is_decided_in_this_method": false}, "notes_on_the_results": {"notes": ["Its heat of solution on Ni is −0.86 eV, counted from fcc Al (space group Fm-3m), so dissolving it gives off heat. That is for the growth of the host that favours the solute most, with a chemical potential, counted from the element at 0 K, of −0.71 eV for Ni, in equilibrium with solid Ti₁₀Sb₇ (structure by analogy), solid Ti₁₀NiSb₅ (structure by analogy) and solid Ti₃Ni₄Sb₄ from OQMD. The heat would be 0.00 eV on Sb, 0.00 eV on Sb, 1.15 eV on Ti1, 1.45 eV on Ti2 and 1.46 eV on Ti2, in the growth that favours each. At saturation the heat on Ni is −0.01 eV, with chemical potentials, counted from the elements at 0 K, of −0.85 eV for Al and −0.71 eV for Ni, in equilibrium with solid Ti₁₀NiSb₅ (structure by analogy) and solid Ti₁₀AlSb₅ (structure by analogy). That heat depends on how stable solid Ti₁₀NiSb₅ and solid Ti₁₀AlSb₅ really are, for which only a predicted structure was used. With little or no cost even then, it may dissolve far beyond the dilute limit, or form a compound that isn't listed.", "With the Al on Ni, relaxing moves the nearest atoms: 6 Ti by 0.09 Å outwards; 2 Ni by 0.03 Å outwards. The Al stays on the site, and as nearest neighbours has 6 Ti at 2.60 Å and 2 Ni at 2.74 Å. By the cell's stress and the host's bulk modulus, each atom of Al would swell the crystal by 4.3 Å³, or 25% of a mean atom's volume. The Al itself has next to no moment. The cell has a net moment of 0.63 μB.", "On Sb the Al would change the volume by −3.8 Å³, and has 9 Ti at 2.72 to 2.90 Å and 2 Sb at 3.14 Å. On Sb it would change the volume by −3.9 Å³, and has 9 Ti at 2.72 to 2.89 Å and 2 Sb at 3.15 Å. On Ti1 it would change the volume by +2.7 Å³, and has 2 Ti at 2.64 Å and 6 Sb at 2.92 Å. On Ti2 it would change the volume by +1.7 Å³, and has 2 Ni at 2.43 Å and 5 Sb at 2.82 to 2.97 Å.", "No site between the atoms was calculated. Each cell was relaxed again after the Al had been pushed 0.3 Å off its place, so that no symmetry could hold it. That gained no more than 0.02 eV. A lower form may still have been missed. Zero-point motion and the entropy of vibrations are left out.", "The remaining notes are on the crystal's structure and ground state.", "The magnetic order is undecided, since the lowest states are too close to rank with confidence. DFT often gives a metal weak moments that the real one lacks, so this one's may not be real."]}, "run_times": {"this_property": ["Choice of a supercell: 3 s on 16 vCPUs (AMD EPYC).", "r²SCAN single point, 9 runs (spin-polarised): from 74 s (36 atoms, 240 k-points) to 11 min (72 atoms, 120 k-points) on 16 vCPUs (AMD EPYC), summing to 50 min.", "r²SCAN relaxation in a fixed cell, 18 runs (72 atoms, 16 k-points, spin-polarised): from 69 s (4 steps) to 5.5 min (7 steps) on 16 vCPUs, summing to 52 min.", "Together these used 27 vCPU-hours.", "Its runs, timed or not, include those on the perfect crystal, but not any shared ones behind its elements' energies and its competing phases."]}}